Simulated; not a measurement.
{"formula": "MgV5O10", "space_group": "P1", "property": "orbital make-up of the electronic states", "method": {"name": "r²SCAN+U (U = 1 eV on V), with Löwdin's projections of the states", "program": "our DFT code", "known_error": "In our tests on eleven compounds of Cr to Ni, VASP's U, which acts on other orbitals than our DFT code's, gave the d states 1 to 9 points more of the valence edge, in one made the lowest empty state another band's, and moved the d states' centre up by up to 0.4 eV and the anion's p down by up to 0.6 in the five where those were compared, while another choice of orbitals often changes a share by 10 to 60% of itself."}, "notes": ["Our DFT code projects the states on free atoms' orbitals, made orthogonal by Löwdin's method, and our own script averages over energy, so counts and shares are approximate.", "A shell's centre is the mean energy of the middle 80% of its filled states, over all its element's atoms, and its marks are the means around their 10% and 90% points. Its count includes its share of the bonds, so a formally empty shell has one too.", "What a shell has below the lowest energy that is counted, as in the 2s bands of N, O and F, is left out, so its count can be short.", "Energies are from the valence-band top, and states are counted down to −12 eV. A shell may have gaps between its marks, so its centre is a mean and needn't be a level. Weight in a distant band can pull a mark far out, and the centre too.", "The U lowers the filled states of the shell that it acts on and raises the empty ones, so these figures depend on its size.", "The shares of the highest filled and the lowest empty state are means over any states that are degenerate with them. Those within 0.3 eV can differ, since a flatter band nearby can outweigh that state.", "The rest of the states lies in shells that aren't named, such as most elements' outer s, or in no orbital, as between the atoms. Most metals' empty p shells aren't projected on, so their neighbours' counts and shares take in part of that weight.", "The remaining notes are on the crystal's structure and ground state.", "In our tests on oxides, the gap in r²SCAN with a U missed measured ones by 0.5 eV on average, and was about as often too wide as too narrow.", "r²SCAN+U can choose the wrong magnetic order, or give one to a crystal that really has none."], "caution": "The crystal's structure or ground state is in some doubt; see the notes after the results.", "structure": {"cell": {"a": 5.316, "b": 5.504, "c": 7.335, "alpha": 78.3, "beta": 69.64, "gamma": 61.1}, "sites": [["Mg", "1a", 0, 0, 0], ["V", "1a", 0.0191, 0.5008, 0.2272], ["V", "1a", 0.2386, 0.4867, 0.7953], ["V", "1a", 0.3322, 0.0236, 0.5904], ["V", "1a", 0.6086, 0.5489, 0.0036], ["V", "1a", 0.9193, -0.0117, 0.4194], ["O", "1a", 0.1071, 0.7933, 0.597], ["O", "1a", 0.1398, 0.2174, 0.4094], ["O", "1a", 0.2136, 0.738, 0.1987], ["O", "1a", 0.4001, 0.3196, 0.9875], ["O", "1a", 0.4027, 0.7655, 0.8078], ["O", "1a", 0.5335, 0.2205, 0.5964], ["O", "1a", 0.7129, 0.7998, 0.4122], ["O", "1a", 0.8109, 0.284, 0.2011], ["O", "1a", 0.8707, 0.7199, 0.0015], ["O", "1a", 1.002, 0.3113, 0.8047]], "relaxed_in": "r²SCAN+U (U = 1 eV on V)", "starting_structure": "a calculated one from the Materials Project"}, "values": {"filled_shells": {"V 3d": {"electrons_per_atom": 3.0, "centre_eV": -3.61, "lower_mark_eV": -6.6, "upper_mark_eV": -0.6}, "O 2p": {"electrons_per_atom": 5.0, "centre_eV": -4.65, "lower_mark_eV": -6.6, "upper_mark_eV": -2.9}}, "shares_within_0.3_eV_of_the_valence_band_top_percent": {"V 3d": 79, "O 2p": 19, "the rest": 2}, "shares_within_0.3_eV_of_the_conduction_band_bottom_percent": {"V 3d": 81, "O 2p": 17, "the rest": 2}, "shares_of_the_highest_filled_state_percent": {"V 3d": 79, "O 2p": 20, "the rest": 2}, "shares_of_the_lowest_empty_state_percent": {"V 3d": 80, "O 2p": 19, "the rest": 2}, "other_spins_edge_below_the_valence_band_top_eV": 2.46, "other_spins_edge_above_the_conduction_band_bottom_eV": 0.8, "top_and_bottom_have_opposite_spins": false}, "ground_state": {"method": "r²SCAN+U", "program": "our DFT code", "energy_above_hull_meV_per_atom": 91, "magnetic_order": "ferromagnetic"}, "notes_on_the_results": {"notes": ["The remaining notes are on the crystal's structure and ground state.", "Another structure of this formula, one from the Materials Project in space group P1 too but with its atoms arranged differently, lies 14 meV per atom below the crystal.", "The electrons with a U may settle in several states, and this is the lowest that a search found in this cell."]}, "run_times": {"this_property": ["Our DFT code, r²SCAN+U single point with density of states (16 atoms, 210 k-points, 1,248-point k-mesh for the density of states, spin-polarised): 3.1 min on 16 vCPUs (AMD EPYC)."]}}